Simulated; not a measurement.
{"formula": "AgNb(AsO4)2", "space_group": "P-3m1", "property": "refractive index and optical absorption", "method": {"name": "r²SCAN by independent particles, moved to HSE06's gap, without excitons, local fields, phonons or spin–orbit coupling", "program": "dft", "known_error": "In our tests on 54 crystals with direct gaps over 1.2 eV, it missed the refractive index measured below the gap by 3% on average, while Abbe numbers were about a quarter too high, and absorption near the edge was often only half the measured."}, "notes": ["The onsets share the error of HSE06's gap. In our tests on 25 oxides of early transition metals to which it gave 2 to 4 eV, HSE06 missed the measured gap, mostly an edge of absorption, by 0.4 eV on average, and was usually too wide.", "The remaining notes are on the crystal's structure and ground state.", "r²SCAN puts Cu's and Ag's filled d levels too high, so such a compound's gap is typically 0.8 to 1.5 eV too narrow, and can close."], "caution": "Some of these results are doubtful; see the notes after them.", "structure": {"cell": {"a": 5.413, "c": 6.581}, "sites": [["Ag", "1a", 0, 0, 0], ["Nb", "1b", 0, 0, 0.5], ["As", "2d", "1/3", "2/3", 0.2162], ["O", "2d", "1/3", "2/3", 0.9692], ["O", "6i", 0.1675, 0.8325, 0.3223]], "relaxed_in": "r²SCAN", "starting_structure": "a calculated one from the Alexandria database"}, "values": {"refractive_index_at_long_wavelengths": 1.94, "electronic_permittivity": 3.75, "refractive_index_at_589_nm": 1.99, "refractive_index_at_589_nm_by_polarisation": {"across c": 1.96, "along c": 2.04}, "birefringence_at_long_wavelengths": 0.071, "birefringence_at_589_nm": 0.075, "abbe_number": 26, "onset_of_direct_absorption_at_1_per_μm_eV": 4.11, "onset_above_band_gap_eV": 0.22, "onset_of_direct_absorption_at_10_per_μm_eV": 4.43, "direct_absorption_at_589_nm_per_μm": 0, "efficiency_of_an_ideal_solar_cell_0.5_μm_thick_by_direct_absorption_percent": 0.0}, "ground_state": {"method": "r²SCAN", "program": "dft", "energy_above_hull_meV_per_atom": 74, "magnetic_order": "none"}, "notes_on_the_results": {"notes": ["Every transition is moved up by 1.23 eV, which makes the least direct gap 4.08 eV, as in HSE06. The band gap in HSE06 is 3.89 eV, and without phonons nothing is absorbed between the two.", "The transition across r²SCAN's least direct gap, at Γ, is forbidden or nearly so: its Kane energy 2|p|²/m is under 0.01 eV. The first transition at that point whose mean Kane energy is 1 eV or more lies 1.33 eV higher.", "Some polarisation reaches 1 per μm at 4.10 eV, and at 4.39 eV all of them do, a spread of 0.28 eV. By axis, it is first reached at 4.10 eV across c and 4.39 eV along c.", "Up to 11 eV, the mean ε₂, smoothed by 0.1 eV, has peaks of 2.1 at 5.0 eV, 5.4 at 6.0 eV, 4.2 at 7.5 eV and 2.9 at 9.8 eV.", "Spin–orbit coupling, which is left out, narrows the band gap by 0.08 eV, and may move the onsets by as much."]}, "run_times": {"this_property": ["HSE06 single point (12 atoms, 72 k-points): 14 s on 16 vCPUs (AMD EPYC).", "r²SCAN single point with independent-particle optics (12 atoms, 5×5×5 k-mesh, 97 bands, k·p interpolation between the k-points): 40 s on 4 vCPUs (AMD EPYC).", "r²SCAN single point with independent-particle optics (12 atoms, 5×5×5 k-mesh, 1 k-point for the optics, 25 empty bands): 12 s on 4 vCPUs (AMD EPYC).", "Together these used 7.2 vCPU-minutes."]}}